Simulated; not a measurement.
{"material": "amorphous SiO₂/largely crystalline HfO₂ with an oxide layer of 75% Ba and 25% Po", "family": "dipole layers between amorphous silica and largely crystalline hafnia", "design": {"dopant": "Ba", "codopant": "Po", "share": 25}, "added_cations_1e14_per_cm2": {"Ba": 5.44, "Po": 1.81}, "method": "Learned potentials made this structure. NEP89 quenched the two films, and PET-MAD relaxed them, and then, with every mass set to 25 u, melted the middle of the stack at 5000 K, held it at 3200 K for 4.5 ps, cooled it to 1400 K in 9 ps and then to 100 K, and relaxed it. r²SCAN at 500 eV (PAW, Γ point, dipole correction) then relaxed it for up to 12 steps, towards 0.12 eV/Å. Atoms tagged 0 stayed where the potentials put them, and those tagged 2 moved as one body. The undoped stacks' and crystalline oxides' values were calculated beforehand in the DFT code, with the same PAW files. A threshold shift is the vacuum step of a blank, which is the same stack with a layer of HfO₂, less this stack's.", "check_against_measurements": "This method missed its check: for six elements, differences between mean shifts were 0.32 V off, where 0.25 was allowed and predicting no change gives 0.44. That supports a large change's direction, and not its size. The other quantities are unchecked. No measured shift was compared for Ba. No measured shift was compared for Po.", "limits": "There is no silicon channel, gate metal or fixed charge, and the layer was put at the interface by hand. The potentials have no explicit long-range electrostatics. PET-MAD's energies favour large dipoles more than r²SCAN's do, so it probably exaggerates differences between layers. The slab's free faces can set its gap. The melt's height is fixed by an assumed volume for each oxide, which the added thickness mostly repeats.", "note": "This is one small glass. Its step scatters from glass to glass by 0.6 to 1.2 V, depending on the layer, so only the mean of many is a prediction. A state's shares are as the DFT code divides it among the atoms, and another division would give other shares.", "zero_of_the_shifts": "The blank only adds HfO₂ to HfO₂, which should shift nothing, yet its vacuum step lies 0.26 ± 0.05 V from that of the stack with no layer, for an unknown cause. So the zero of these shifts is unsure by about that much, and those from the blank were mostly more negative than the measured ones.", "threshold_shift_of_all_cells_V": {"mean": -1.208, "standard_error": 0.083, "cells": 128, "mean_from_the_stack_with_no_layer": -0.944}, "r2SCAN": {"vacuum_step_hafnia_less_silica_eV": 0.181, "slab_gap_eV": 3.359, "highest_filled_state_shares": {"O": 0.93, "Si": 0.0, "Hf": 0.04, "Ba": 0.01, "Po": 0.01}, "lowest_empty_state_shares": {"O": 0.47, "Si": 0.01, "Hf": 0.02, "Ba": 0.08, "Po": 0.42}, "threshold_shift_V": -1.731, "largest_force_left_eV_per_angstrom": 0.063, "dopants": {"Ba": {"effective_coordination_number": 5.2, "oxygen_bond_angstrom": 2.713, "share_of_its_oxygens_on_Si": 0.54, "share_of_its_oxygens_on_Hf": 0.38}, "Po": {"effective_coordination_number": 3.25, "oxygen_bond_angstrom": 2.045, "share_of_its_oxygens_on_Si": 0.29, "share_of_its_oxygens_on_Hf": 0.57}}, "Si_O_Si_bridges": 44, "oxygens_on_one_Si": 9, "O_O_bonds": 0}, "structure_from_the_learned_potentials": {"cell_angstrom": [10.5, 10.5, 30.0], "elements": "O O Si O O O O O O O Si O O O Si Si O O Si Si O O Si Si O O Si O Si Si O Si Si Si Si Si O Si Si O Si O Si O O O O O Si O O O O O O Si O O O O O O O Si O O Si O O O O O Hf O O Hf O O O O O Hf Hf Hf O Hf O O O O Hf O O O Hf O O Hf Hf O O O O O O O Hf O O O Hf Hf Hf O O O O O O O O Hf O O O Hf Hf Hf O Hf O Hf O O Hf O O O O Hf Hf Hf O O O Ba Ba Ba O O O Ba Po O Po O O O Ba O Ba O", "tags": "010111010010110100001001011111000111000000000101000011110111110111111000211212212211112222212211112211211212211121122121221121121222211211221221111111111111111111", "positions_angstrom": [[8.918, 8.432, 8.479], [3.189, 0.042, 12.376], [9.775, 1.052, 7.245], [6.585, 9.267, 9.639], [8.538, 6.028, 17.211], [5.585, 0.363, 11.325], [4.837, 8.443, 8.077], [8.333, 4.016, 11.767], [6.283, 1.078, 8.693], [0.777, 1.049, 6.658], [7.942, 7.132, 12.294], [5.702, 6.305, 5.648], [7.949, 8.386, 13.272], [4.958, 6.616, 10.05], [7.134, 6.383, 6.521], [1.55, 0.092, 12.511], [3.78, 4.45, 5.394], [2.109, 9.531, 5.533], [1.842, 8.138, 6.374], [5.511, 2.351, 8.047], [3.442, 8.896, 15.569], [2.535, 3.349, 7.347], [4.111, 5.93, 6.044], [8.628, 3.146, 10.434], [6.579, 3.515, 7.824], [8.98, 6.065, 12.966], [0.445, 1.369, 10.045], [0.064, 3.911, 13.519], [4.771, 8.695, 16.432], [8.124, 8.797, 9.837], [4.159, 5.885, 7.668], [8.142, 3.76, 7.546], [2.794, 3.078, 8.916], [1.466, 3.037, 13.572], [2.521, 4.935, 11.455], [9.029, 4.444, 13.198], [8.94, 2.442, 6.946], [2.239, 0.499, 6.231], [9.228, 8.556, 6.888], [8.087, 7.658, 6.119], [5.133, 6.892, 8.511], [8.111, 5.044, 6.521], [3.501, 2.99, 6.083], [4.367, 2.756, 9.116], [4.866, 2.257, 6.573], [8.383, 10.261, 10.637], [2.849, 6.98, 5.725], [4.014, 5.558, 12.093], [3.508, 9.333, 8.406], [3.264, 0.193, 7.512], [6.653, 6.576, 8.063], [2.259, 8.384, 7.943], [8.36, 7.512, 10.786], [8.09, 3.962, 14.392], [0.883, 9.467, 13.402], [4.291, 9.83, 11.392], [0.204, 7.961, 6.431], [2.619, 4.369, 9.924], [7.416, 2.043, 10.616], [6.44, 6.418, 12.255], [4.546, 8.317, 12.01], [1.076, 1.498, 13.206], [8.663, 4.085, 9.057], [6.838, 0.422, 10.125], [3.548, 9.708, 9.967], [10.102, 2.536, 10.793], [4.997, 6.789, 11.626], [1.836, 1.916, 9.456], [2.503, 3.561, 12.409], [9.102, 10.183, 6.636], [2.8, 1.732, 5.3], [9.939, 0.973, 8.865], [10.269, 8.065, 24.273], [0.019, 7.747, 19.283], [3.313, 5.089, 19.044], [6.769, 2.817, 24.275], [4.416, 2.397, 17.469], [1.522, 4.11, 24.647], [3.269, 1.342, 22.886], [5.003, 5.247, 21.077], [10.267, 9.316, 22.689], [3.269, 2.816, 24.273], [5.06, 1.256, 19.19], [10.124, 9.317, 20.518], [8.884, 9.01, 16.062], [8.578, 6.551, 19.292], [8.519, 1.671, 24.7], [3.269, 6.592, 22.888], [6.77, 6.592, 22.887], [8.517, 9.36, 24.647], [8.519, 5.479, 23.175], [8.506, 0.063, 21.024], [10.27, 6.594, 22.884], [1.518, 1.669, 24.698], [7.326, 9.739, 17.212], [6.784, 2.654, 18.95], [5.214, 8.05, 20.512], [10.277, 3.725, 20.481], [3.269, 8.066, 24.275], [5.019, 1.67, 24.699], [7.448, 8.228, 18.622], [1.481, 10.058, 21.013], [10.268, 1.343, 22.887], [0.827, 0.156, 11.039], [8.509, 2.722, 20.793], [5.02, 6.92, 24.699], [4.804, 6.514, 19.305], [6.768, 9.315, 22.691], [10.268, 4.067, 22.693], [6.738, 0.079, 19.078], [6.899, 9.149, 20.555], [8.567, 1.437, 19.123], [6.77, 8.065, 24.274], [10.361, 6.846, 15.24], [2.873, 7.68, 19.704], [5.015, 4.11, 24.648], [8.516, 4.112, 24.65], [6.624, 5.492, 19.085], [6.769, 1.342, 22.888], [1.547, 2.749, 20.471], [8.521, 6.919, 24.7], [5.019, 0.229, 23.175], [8.514, 7.948, 20.866], [1.522, 5.274, 21.065], [3.269, 4.066, 22.69], [3.137, 3.864, 20.656], [6.75, 3.968, 20.543], [1.518, 0.23, 23.172], [4.81, 2.727, 20.507], [5.019, 5.48, 23.175], [5.018, 9.36, 24.648], [8.518, 0.231, 23.174], [6.769, 4.065, 22.692], [10.241, 5.223, 19.109], [3.365, 9.402, 20.549], [1.517, 9.36, 24.646], [4.688, 7.552, 17.571], [8.428, 5.254, 20.957], [3.269, 9.314, 22.69], [10.269, 2.816, 24.275], [1.521, 6.309, 19.171], [1.518, 5.48, 23.175], [1.518, 6.919, 24.7], [5.084, 0.058, 21.038], [6.286, 8.561, 15.799], [6.775, 3.608, 16.647], [0.23, 4.35, 16.626], [5.548, 3.092, 12.397], [5.212, 2.088, 14.724], [1.452, 6.003, 11.799], [5.145, 10.314, 16.962], [8.937, 0.065, 13.562], [3.823, 1.3, 15.901], [2.134, 3.052, 15.031], [8.402, 7.09, 15.431], [9.939, 2.739, 18.64], [3.415, 0.13, 19.005], [9.772, 10.299, 18.802], [0.898, 8.896, 17.027], [1.603, 6.405, 17.255], [1.978, 7.212, 13.952], [7.979, 1.107, 17.005]]}, "structure_after_r2SCAN": {"cell_angstrom": [10.5, 10.5, 30.0], "elements": "O O Si O O O O O O O Si O O O Si Si O O Si Si O O Si Si O O Si O Si Si O Si Si Si Si Si O Si Si O Si O Si O O O O O Si O O O O O O Si O O O O O O O Si O O Si O O O O O Hf O O Hf O O O O O Hf Hf Hf O Hf O O O O Hf O O O Hf O O Hf Hf O O O O O O O Hf O O O Hf Hf Hf O O O O O O O O Hf O O O Hf Hf Hf O Hf O Hf O O Hf O O O O Hf Hf Hf O O O Ba Ba Ba O O O Ba Po O Po O O O Ba O Ba O", "tags": "010111010010110100001001011111000111000000000101000011110111110111111000211212212211112222212211112211211212211121122121221121121222211211221221111111111111111111", "positions_angstrom": [[8.918, 8.432, 8.479], [3.147, 0.153, 12.359], [9.775, 1.052, 7.245], [6.568, 9.273, 9.623], [8.185, 6.619, 17.172], [5.561, 0.376, 11.313], [4.837, 8.443, 8.077], [8.246, 4.16, 11.659], [6.283, 1.078, 8.693], [0.777, 1.049, 6.658], [7.838, 7.227, 12.291], [5.702, 6.305, 5.648], [7.821, 8.57, 13.136], [4.952, 6.652, 10.052], [7.134, 6.383, 6.521], [1.524, 0.242, 12.588], [3.78, 4.45, 5.394], [2.109, 9.531, 5.533], [1.842, 8.138, 6.374], [5.511, 2.351, 8.047], [3.115, 9.291, 15.408], [2.535, 3.349, 7.347], [4.111, 5.93, 6.044], [8.589, 3.178, 10.432], [6.579, 3.515, 7.824], [8.806, 6.16, 13.053], [0.419, 1.426, 10.054], [-0.201, 3.987, 13.514], [4.443, 9.154, 16.282], [8.102, 8.795, 9.828], [4.159, 5.885, 7.668], [8.142, 3.76, 7.546], [2.794, 3.078, 8.916], [1.274, 3.248, 13.615], [2.426, 5.054, 11.426], [8.788, 4.535, 13.159], [8.94, 2.442, 6.946], [2.239, 0.499, 6.231], [9.228, 8.556, 6.888], [8.087, 7.658, 6.119], [5.133, 6.892, 8.511], [8.111, 5.044, 6.521], [3.501, 2.99, 6.083], [4.367, 2.756, 9.116], [4.866, 2.257, 6.573], [8.371, 10.263, 10.609], [2.849, 6.98, 5.725], [3.94, 5.61, 12.067], [3.508, 9.333, 8.406], [3.264, 0.193, 7.512], [6.653, 6.576, 8.063], [2.259, 8.384, 7.943], [8.298, 7.497, 10.767], [7.717, 3.972, 14.189], [0.791, 9.637, 13.444], [4.23, 9.896, 11.398], [0.204, 7.961, 6.431], [2.588, 4.372, 9.927], [7.415, 2.044, 10.637], [6.337, 6.515, 12.295], [4.45, 8.378, 12.001], [1.094, 1.647, 13.332], [8.663, 4.085, 9.057], [6.816, 0.423, 10.132], [3.52, 9.745, 9.953], [10.07, 2.596, 10.793], [4.904, 6.855, 11.629], [1.819, 1.928, 9.447], [2.285, 3.744, 12.438], [9.102, 10.183, 6.636], [2.8, 1.732, 5.3], [9.939, 0.973, 8.865], [9.842, 8.761, 24.224], [-0.38, 8.401, 19.216], [2.905, 5.752, 19.0], [6.342, 3.513, 24.227], [4.088, 2.937, 17.402], [1.095, 4.806, 24.599], [2.842, 2.038, 22.837], [4.583, 5.943, 21.022], [9.84, 10.012, 22.641], [2.842, 3.512, 24.225], [4.673, 1.934, 19.212], [9.715, 9.976, 20.454], [8.492, 9.615, 15.954], [8.181, 7.198, 19.243], [8.092, 2.367, 24.651], [2.842, 7.289, 22.839], [6.343, 7.288, 22.839], [8.09, 10.056, 24.599], [8.092, 6.176, 23.126], [8.088, 0.734, 20.958], [9.843, 7.29, 22.835], [1.091, 2.365, 24.649], [6.915, 10.355, 17.137], [6.367, 3.302, 18.929], [4.788, 8.738, 20.415], [9.844, 4.397, 20.464], [2.842, 8.762, 24.226], [4.591, 2.366, 24.65], [7.06, 8.873, 18.54], [1.064, 10.718, 20.935], [9.841, 2.039, 22.838], [0.773, 0.287, 11.127], [8.083, 3.39, 20.766], [4.592, 7.616, 24.651], [4.409, 7.161, 19.25], [6.341, 10.011, 22.642], [9.841, 4.763, 22.644], [6.316, 0.715, 19.012], [6.482, 9.811, 20.514], [8.146, 2.07, 19.113], [6.343, 8.761, 24.226], [9.994, 7.479, 15.181], [2.462, 8.392, 19.536], [4.588, 4.806, 24.6], [8.088, 4.808, 24.601], [6.236, 6.152, 19.051], [6.342, 2.039, 22.839], [1.125, 3.445, 20.421], [8.094, 7.615, 24.651], [4.592, 0.925, 23.126], [8.096, 8.614, 20.8], [1.122, 5.981, 21.013], [2.842, 4.762, 22.641], [2.715, 4.553, 20.627], [6.336, 4.646, 20.509], [1.09, 0.926, 23.124], [4.394, 3.424, 20.489], [4.592, 6.176, 23.127], [4.591, 10.056, 24.599], [8.09, 0.927, 23.126], [6.341, 4.761, 22.643], [9.847, 5.871, 19.07], [2.942, 10.076, 20.475], [1.09, 10.056, 24.597], [4.363, 8.026, 17.434], [8.028, 5.924, 20.912], [2.842, 10.01, 22.642], [9.842, 3.512, 24.227], [1.123, 6.963, 19.118], [1.091, 6.176, 23.127], [1.09, 7.616, 24.651], [4.662, 0.738, 20.989], [5.969, 9.06, 15.666], [6.42, 4.072, 16.551], [-0.133, 4.885, 16.673], [5.517, 3.245, 12.451], [4.798, 2.466, 14.708], [1.423, 6.206, 11.698], [4.766, 10.753, 16.85], [8.887, 0.245, 13.364], [3.44, 1.767, 15.942], [1.852, 3.438, 15.099], [8.045, 7.668, 15.419], [9.507, 3.381, 18.613], [3.042, 0.792, 18.917], [9.366, 10.947, 18.742], [0.555, 9.48, 16.924], [1.21, 6.962, 17.187], [1.714, 7.356, 14.058], [7.555, 1.726, 16.982]]}, "run_times": ["melt and quench of 2 cells with the learned potential PET-MAD, 64 runs (162 atoms): 1,970 to 12,846 s each on 4 vCPUs (AMD EPYC, Intel Xeon).", "r²SCAN relaxation, 128 runs (162 atoms): 371 to 2,532 s each on 16 vCPUs (AMD EPYC, Intel Xeon).", "HSE06 single point, 4 runs (162 atoms): 584 to 1,464 s each on 16 vCPUs (AMD EPYC, Intel Xeon)."]}